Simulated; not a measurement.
{"material": "TaRu on GaN(0001)", "family": "contacts to nitride semiconductors", "design": {"semiconductor": "GaN", "face": "(0001)", "contact": "TaRu"}, "name": "TaRu on GaN(0001)", "semiconductor": "GaN", "semiconductor_face": "(0001)", "contact": "TaRu", "contact_structure": "relaxed from COD 1523017", "contact_space_group": "P4/mmm", "spin": "none, so any magnetic order is left out", "terminating_element": null, "segregated_element": null, "method": "Periodic cells of alternating semiconductor and contact, each with two interfaces and its own orientation of the contact, which takes the strain. The learned potential PET-MAD chose each cell's endings and arrangement. Our DFT code then relaxed all but the semiconductor's middle in r²SCAN (PAW, 480 eV). A barrier joins r²SCAN's Fermi level to the bulk's HSE06 band edges through the electrostatic potential in that middle, with spin–orbit coupling in the valence edge. It is the named face's, and the interface energy is the mean of that face's and the opposite one's. The interface energy is against the bulk semiconductor and the strained contact, whose strain energy is the learned potential's, at the chemical potentials given, which are in the middle of any range that is left free, and against the pure element for any added atoms. That with no reservoir has each cell at the potentials that favour it least, of those that the two crystals allow. A relaxation has settled once its forces are under 0.12 eV/Å and the next step promises under 0.03 eV, or once they are under 0.35 eV/Å and two steps have gained under 0.03 eV.", "check_against_measurements": {"summary": "This method failed its comparison with measurements on such contacts. Against published electron barriers of 13 contacts on GaN and AlN, it was 1.16 eV off (root mean square), though studies of n-type and p-type layers differ by more than that among themselves. Within one study, the difference between two contacts was 1.00 eV off, which is worse than the 0.42 eV of predicting none. AlGaN₂, BN, most compounds and interface energies are unchecked. That comparison came before the search was made to favour stoichiometric faces, and a rerun of most of its cases was still worse than predicting none. The calculated gaps of GaN and AlN are 3.15 and 5.61 eV, against a measured 3.43 (Liu et al., MRS Proceedings) and 6.02 (Physical Review B 82, 075208, 2010). So these values are this method's, and aren't known to be a real contact's.", "properties": {}}, "notes": ["on this polar face the barrier is rough, as the potential's slope in the semiconductor's middle is followed in a straight line to the face", "every interface is clean and at 0 K; the search lets the outer 3 to 4 Å of each crystal mix, which for a reactive metal can take up most or all of the contact, as that may be only 11 Å thick", "the search is short and can miss the lowest arrangement, and the barriers have no image lowering or band bending", "the k-mesh is shifted to leave out the zone's centre, so states at a band's very edge aren't sampled; a negative barrier means that the Fermi level lies in the band, and its size is rough", "VASP supplied the band edges' small steps from the k-mesh to the true extrema, and the spin–orbit shift", "in choosing the cells, any more or less N than a stoichiometric face has was priced at whichever end of the semiconductor's range of chemical potentials favours it least", "the search could add or remove outer atoms, so the element that meets the contact needn't be the one that usually ends this face"], "caution": "Some of these results are doubtful; see the notes after them.", "electron_barrier_eV": 0.81, "hole_barrier_eV": 2.34, "hse06_band_gap_eV": 3.15, "interface_energy_J_per_m2": 1.07, "interface_energy_with_no_reservoir_J_per_m2": 1.65, "values_are": "means over the cells", "cells_without_a_result": 0, "barrier_standard_error_eV": 0.19, "barrier_standard_error_is": "from the 0.27 eV by which such a contact's cells usually scatter", "chemical_potentials_against_the_elements_eV": {"Ga": -0.65, "N": -0.65, "Ta": -0.35, "Ru": -0.35}, "cells": [{"contact_face": "(110)", "contact_strains_percent": [4.9, 0.7], "area_angstrom2": 61.6, "formula": "Ga55N61Ru27Ta29", "electron_barrier_eV": 0.8, "hole_barrier_eV": 2.36, "interface_energy_J_per_m2": 0.89, "rough_electron_barrier_at_the_opposite_face_eV": 0.03, "k_mesh": [6, 2, 1], "largest_force_eV_per_angstrom": 0.291, "relaxation_settled": true, "thickest_mixed_layer_angstrom": 0.5, "contact_atoms": 56, "contact_atoms_over_3.6_angstrom_from_the_semiconductors": 35, "structure_from_the_learned_potential": {"lattice_angstrom": [[0.0, 5.523, 0.0], [-11.159, -2.761, 0.0], [-0.158, 0.45, 36.552]], "species": ["Ta", "Ta", "Ta", "Ru", "Ru", "Ru", "Ta", "Ru", "Ru", "Ru", "Ru", "Ru", "Ta", "Ta", "Ta", "Ta", "N", "N", "N", "N", "N", "N", "N", "Ta", "Ga", "Ga", "Ga", "Ga", "Ga", "Ga", "N", "N", "N", "N", "N", "N", "N", "Ga", "Ga", "Ga", "Ga", "Ga", "Ga", "Ga", "N", "N", "N", "N", "N", "N", "N", "Ga", "Ga", "Ga", "Ga", "Ga", "Ga", "Ga", "N", "N", "N", "N", "N", "N", "N", "Ga", "Ga", "Ga", "Ga", "Ga", "Ga", "Ga", "N", "N", "N", "N", "N", "N", "N", "Ga", "Ga", "Ga", "Ga", "Ga", "Ga", "Ga", "N", "N", "N", "N", "N", "N", "N", "Ga", "Ga", "Ga", "Ga", "Ga", "Ga", "Ga", "N", "N", "N", "N", "N", "N", "N", "Ga", "Ga", "Ga", "Ga", "Ga", "Ga", "Ga", "N", "Ga", "N", "Ga", "N", "N", "N", "N", "Ga", "Ga", "Ga", "Ga", "Ga", "N", "N", "N", "N", "Ta", "Ta", "Ta", "N", "N", "Ru", "Ta", "Ru", "Ru", "Ta", "Ta", "Ru", "Ta", "Ta", "Ru", "Ru", "Ru", "Ta", "Ta", "Ta", "Ta", "Ru", "Ru", "Ru", "Ru", "Ta", "Ta", "Ta", "Ta", "Ru", "Ru", "Ru", "Ru", "Ta", "Ta", "Ta", "Ta", "Ru", "Ru", "Ru", "Ru"], "cartesian_positions_angstrom": [[-3.871, 1.612, -14.963], [-6.462, -1.01, -14.933], [-9.371, 2.782, -14.837], [-3.56, 4.388, -14.935], [-0.908, 0.988, -14.862], [-9.347, -0.003, -14.851], [-0.942, 3.761, -14.786], [-6.809, 1.777, -14.858], [-10.6, 1.842, -12.906], [-5.387, 0.033, -12.939], [-7.993, -1.797, -12.928], [-2.16, 2.776, -12.85], [-4.788, 2.948, -12.724], [-2.828, 0.098, -12.676], [-10.497, -0.739, -12.562], [-7.834, 1.043, -12.574], [-7.944, 2.596, -10.862], [-11.127, -2.71, -10.799], [-6.385, 0.1, -10.783], [-1.575, 2.768, -10.704], [-4.78, 2.8, -10.658], [-3.094, 0.054, -10.634], [-9.688, -0.053, -10.583], [-7.998, -0.981, -10.302], [-4.713, -0.859, -10.124], [-9.645, 1.833, -10.076], [-1.516, 4.585, -10.079], [-3.157, 1.9, -10.044], [-6.308, 1.868, -10.005], [-0.147, 1.778, -9.891], [-7.957, -0.949, -8.232], [-4.779, -0.895, -8.165], [-9.563, 1.834, -8.131], [-1.572, 4.603, -8.12], [-3.188, 1.866, -8.102], [-6.375, 1.846, -8.098], [-0.019, 1.822, -8.016], [-9.562, -0.004, -7.458], [-3.175, 0.016, -7.475], [-6.354, -0.003, -7.464], [-7.976, 2.741, -7.448], [-4.772, 2.791, -7.455], [-11.16, 2.732, -7.407], [-1.618, 2.784, -7.409], [-9.552, -0.003, -5.53], [-6.379, -0.002, -5.536], [-7.972, 2.764, -5.526], [-3.189, 0.002, -5.532], [-4.784, 2.77, -5.523], [0.005, -0.009, -5.491], [-1.596, 2.766, -5.49], [0.004, 1.842, -4.857], [-7.965, -0.921, -4.858], [-9.56, 1.836, -4.851], [-4.778, -0.916, -4.86], [-6.372, 1.843, -4.863], [-1.602, 4.607, -4.848], [-3.193, 1.84, -4.857], [0.0, 1.841, -2.917], [-7.971, -0.92, -2.917], [-9.565, 1.841, -2.917], [-4.783, -0.92, -2.917], [-6.377, 1.841, -2.917], [-1.594, 4.602, -2.917], [-3.188, 1.841, -2.917], [-9.565, 0.0, -2.277], [-6.377, 0.0, -2.277], [-7.971, 2.761, -2.277], [-3.188, 0.0, -2.277], [-4.783, 2.761, -2.277], [0.0, 0.0, -2.277], [-1.594, 2.761, -2.277], [-9.565, 0.0, -0.32], [-6.377, 0.0, -0.32], [-7.971, 2.761, -0.32], [-3.188, 0.0, -0.32], [-4.783, 2.761, -0.32], [0.0, 0.0, -0.32], [-1.594, 2.761, -0.32], [0.0, 1.841, 0.32], [-7.971, -0.92, 0.32], [-9.565, 1.841, 0.32], [-4.783, -0.92, 0.32], [-6.377, 1.841, 0.32], [-1.594, 4.602, 0.32], [-3.188, 1.841, 0.32], [0.0, 1.841, 2.277], [-7.971, -0.92, 2.277], [-9.565, 1.841, 2.277], [-4.783, -0.92, 2.277], [-6.377, 1.841, 2.277], [-1.594, 4.602, 2.277], [-3.188, 1.841, 2.277], [-9.565, 0.0, 2.917], [-6.377, 0.0, 2.917], [-7.971, 2.761, 2.917], [-3.188, 0.0, 2.917], [-4.783, 2.761, 2.917], [0.0, 0.0, 2.917], [-1.594, 2.761, 2.917], [-9.588, 0.027, 4.938], [-6.396, -0.013, 4.869], [-7.995, 2.763, 4.88], [-3.152, -0.004, 4.894], [-4.753, 2.737, 4.864], [-0.005, 0.005, 4.931], [-1.6, 2.769, 4.937], [-0.017, 1.844, 5.358], [-7.993, -0.928, 5.481], [-9.572, 1.879, 5.588], [-4.762, -0.936, 5.407], [-6.373, 1.854, 5.417], [-1.584, 4.6, 5.611], [-3.184, 1.82, 5.572], [-6.379, 1.822, 7.355], [-6.362, -0.005, 7.752], [-4.805, -0.952, 7.343], [-4.823, 2.732, 8.126], [-7.994, -0.909, 7.481], [-1.577, 4.574, 7.562], [-9.566, 1.922, 7.545], [-3.198, 1.793, 7.561], [-3.235, -0.098, 8.089], [-7.903, 2.779, 8.108], [-9.492, 0.104, 8.175], [-0.036, 5.42, 8.5], [-1.738, 2.796, 8.449], [-11.153, -0.881, 8.27], [-7.117, 2.778, 9.882], [-3.594, -0.836, 9.912], [-9.394, 0.388, 10.131], [-11.057, -0.739, 10.497], [-5.268, 3.628, 10.602], [-7.815, 1.322, 11.025], [-4.019, 2.003, 11.001], [-6.53, -0.21, 10.916], [-2.273, 3.211, 11.001], [-2.709, 0.463, 11.099], [-10.808, 2.172, 11.044], [-8.326, -1.413, 11.157], [-1.039, 4.086, 13.034], [-9.528, -2.305, 13.08], [-1.021, 1.359, 13.07], [-6.363, -0.496, 13.028], [-4.252, 2.206, 13.044], [-3.597, -0.582, 13.227], [-6.965, 2.363, 13.252], [-9.542, 0.422, 13.217], [-10.885, -0.47, 15.251], [-8.118, 1.324, 15.27], [-2.648, 0.578, 15.278], [-5.228, 3.464, 15.348], [-10.906, 2.337, 15.287], [-8.122, -1.363, 15.323], [-2.271, 3.224, 15.266], [-5.508, 0.668, 15.285], [-9.491, -2.278, 17.386], [-6.564, -0.53, 17.42], [-1.129, 4.178, 17.401], [-3.985, 2.129, 17.428], [-9.556, 0.454, 17.415], [-6.936, 2.271, 17.419], [-1.048, 1.39, 17.422], [-3.701, -0.625, 17.396], [-8.09, 1.357, 19.532], [-5.224, 3.428, 19.514], [-10.918, -0.456, 19.581], [-2.627, 0.555, 19.563], [-8.201, -1.388, 19.514], [-5.482, 0.671, 19.512], [-10.85, 2.321, 19.53], [-2.277, 3.272, 19.525]]}, "structure_relaxed_in_r2scan": {"lattice_angstrom": [[0.0, 5.523, 0.0], [-11.159, -2.761, 0.0], [-0.161, 0.363, 36.472]], "species": ["Ta", "Ta", "Ta", "Ru", "Ru", "Ru", "Ta", "Ru", "Ru", "Ru", "Ru", "Ru", "Ta", "Ta", "Ta", "Ta", "N", "N", "N", "N", "N", "N", "N", "Ta", "Ga", "Ga", "Ga", "Ga", "Ga", "Ga", "N", "N", "N", "N", "N", "N", "N", "Ga", "Ga", "Ga", "Ga", "Ga", "Ga", "Ga", "N", "N", "N", "N", "N", "N", "N", "Ga", "Ga", "Ga", "Ga", "Ga", "Ga", "Ga", "N", "N", "N", "N", "N", "N", "N", "Ga", "Ga", "Ga", "Ga", "Ga", "Ga", "Ga", "N", "N", "N", "N", "N", "N", "N", "Ga", "Ga", "Ga", "Ga", "Ga", "Ga", "Ga", "N", "N", "N", "N", "N", "N", "N", "Ga", "Ga", "Ga", "Ga", "Ga", "Ga", "Ga", "N", "N", "N", "N", "N", "N", "N", "Ga", "Ga", "Ga", "Ga", "Ga", "Ga", "Ga", "N", "Ga", "N", "Ga", "N", "N", "N", "N", "Ga", "Ga", "Ga", "Ga", "Ga", "N", "N", "N", "N", "Ta", "Ta", "Ta", "N", "N", "Ru", "Ta", "Ru", "Ru", "Ta", "Ta", "Ru", "Ta", "Ta", "Ru", "Ru", "Ru", "Ta", "Ta", "Ta", "Ta", "Ru", "Ru", "Ru", "Ru", "Ta", "Ta", "Ta", "Ta", "Ru", "Ru", "Ru", "Ru", "Ta", "Ta", "Ta", "Ta", "Ru", "Ru", "Ru", "Ru"], "cartesian_positions_angstrom": [[-3.872, 1.545, -14.884], [-6.557, -0.952, -14.894], [-9.424, 2.832, -14.815], [-3.771, 4.294, -14.964], [-0.826, 1.063, -14.779], [-9.391, 0.052, -14.833], [-1.006, 3.828, -14.766], [-6.878, 1.841, -14.788], [-10.606, 1.822, -12.873], [-5.461, 0.039, -12.898], [-8.101, -1.715, -12.87], [-2.256, 2.906, -12.841], [-4.873, 2.968, -12.767], [-2.878, -0.061, -12.728], [-10.644, -0.721, -12.521], [-7.969, 1.058, -12.559], [-7.961, 2.574, -10.833], [-11.122, -2.689, -10.765], [-6.4, 0.128, -10.75], [-1.546, 2.759, -10.703], [-4.792, 2.785, -10.675], [-3.077, 0.058, -10.658], [-9.721, -0.036, -10.501], [-8.011, -0.963, -10.382], [-4.716, -0.859, -10.193], [-9.651, 1.854, -10.046], [-1.512, 4.588, -10.099], [-3.157, 1.899, -10.091], [-6.318, 1.885, -9.988], [-0.146, 1.771, -9.846], [-7.963, -0.953, -8.214], [-4.78, -0.897, -8.177], [-9.565, 1.838, -8.087], [-1.576, 4.602, -8.106], [-3.19, 1.865, -8.11], [-6.377, 1.849, -8.068], [-0.023, 1.821, -7.966], [-9.543, -0.013, -7.471], [-3.186, 0.015, -7.502], [-6.367, -0.015, -7.495], [-7.975, 2.76, -7.452], [-4.771, 2.794, -7.477], [-11.165, 2.726, -7.399], [-1.626, 2.783, -7.416], [-9.552, -0.005, -5.517], [-6.38, -0.004, -5.534], [-7.973, 2.764, -5.508], [-3.192, 0.003, -5.531], [-4.783, 2.772, -5.52], [0.001, -0.011, -5.47], [-1.602, 2.766, -5.48], [0.003, 1.843, -4.867], [-7.965, -0.921, -4.865], [-9.559, 1.833, -4.86], [-4.782, -0.915, -4.874], [-6.373, 1.84, -4.879], [-1.608, 4.607, -4.856], [-3.197, 1.839, -4.868], [0.0, 1.841, -2.917], [-7.971, -0.92, -2.917], [-9.565, 1.841, -2.917], [-4.783, -0.92, -2.917], [-6.377, 1.841, -2.917], [-1.594, 4.602, -2.917], [-3.188, 1.841, -2.917], [-9.565, 0.0, -2.277], [-6.377, 0.0, -2.277], [-7.971, 2.761, -2.277], [-3.188, 0.0, -2.277], [-4.783, 2.761, -2.277], [0.0, 0.0, -2.277], [-1.594, 2.761, -2.277], [-9.565, 0.0, -0.32], [-6.377, 0.0, -0.32], [-7.971, 2.761, -0.32], [-3.188, 0.0, -0.32], [-4.783, 2.761, -0.32], [0.0, 0.0, -0.32], [-1.594, 2.761, -0.32], [0.0, 1.841, 0.32], [-7.971, -0.92, 0.32], [-9.565, 1.841, 0.32], [-4.783, -0.92, 0.32], [-6.377, 1.841, 0.32], [-1.594, 4.602, 0.32], [-3.188, 1.841, 0.32], [0.0, 1.841, 2.277], [-7.971, -0.92, 2.277], [-9.565, 1.841, 2.277], [-4.783, -0.92, 2.277], [-6.377, 1.841, 2.277], [-1.594, 4.602, 2.277], [-3.188, 1.841, 2.277], [-9.565, 0.0, 2.917], [-6.377, 0.0, 2.917], [-7.971, 2.761, 2.917], [-3.188, 0.0, 2.917], [-4.783, 2.761, 2.917], [0.0, 0.0, 2.917], [-1.594, 2.761, 2.917], [-9.592, 0.017, 4.889], [-6.389, -0.012, 4.847], [-7.979, 2.769, 4.857], [-3.156, 0.0, 4.87], [-4.754, 2.74, 4.845], [-0.008, 0.011, 4.88], [-1.596, 2.763, 4.889], [-0.028, 1.837, 5.575], [-8.006, -0.917, 5.476], [-9.584, 1.874, 5.544], [-4.756, -0.933, 5.417], [-6.365, 1.851, 5.429], [-1.569, 4.589, 5.589], [-3.166, 1.829, 5.572], [-6.359, 1.818, 7.349], [-6.357, -0.01, 7.774], [-4.792, -0.948, 7.332], [-4.799, 2.742, 8.137], [-7.988, -0.904, 7.464], [-1.566, 4.584, 7.545], [-9.546, 1.927, 7.487], [-3.187, 1.798, 7.545], [-3.216, -0.094, 8.087], [-7.901, 2.767, 8.071], [-9.577, 0.086, 8.069], [0.003, 5.553, 8.385], [-1.613, 2.758, 8.366], [-11.167, -0.898, 7.571], [-7.2, 2.743, 9.881], [-3.644, -0.796, 9.911], [-9.556, 0.385, 9.992], [-11.036, -0.687, 10.855], [-5.308, 3.58, 10.6], [-7.942, 1.268, 10.973], [-4.086, 2.053, 11.014], [-6.634, -0.285, 10.907], [-2.276, 3.204, 10.96], [-2.841, 0.475, 11.142], [-10.821, 2.173, 11.005], [-8.391, -1.493, 11.161], [-1.15, 4.073, 13.042], [-9.581, -2.383, 13.105], [-1.097, 1.306, 13.098], [-6.416, -0.508, 12.989], [-4.234, 2.173, 13.138], [-3.714, -0.633, 13.254], [-7.057, 2.283, 13.22], [-9.677, 0.379, 13.165], [-10.984, -0.507, 15.248], [-8.176, 1.272, 15.241], [-2.742, 0.511, 15.312], [-5.32, 3.412, 15.315], [-10.947, 2.274, 15.277], [-8.228, -1.382, 15.272], [-2.344, 3.168, 15.252], [-5.577, 0.664, 15.26], [-9.551, -2.32, 17.365], [-6.601, -0.554, 17.366], [-1.223, 4.135, 17.4], [-4.072, 2.032, 17.42], [-9.641, 0.423, 17.38], [-7.028, 2.255, 17.381], [-1.1, 1.325, 17.407], [-3.79, -0.725, 17.386], [-8.159, 1.324, 19.506], [-5.266, 3.333, 19.493], [-10.982, -0.483, 19.555], [-2.728, 0.47, 19.583], [-8.247, -1.403, 19.472], [-5.592, 0.609, 19.479], [-10.896, 2.275, 19.499], [-2.336, 3.179, 19.499]]}}, {"contact_face": "(110)", "contact_strains_percent": [1.4, -4.8], "area_angstrom2": 70.4, "formula": "Ga65N72Ru30Ta31", "electron_barrier_eV": 0.83, "hole_barrier_eV": 2.32, "interface_energy_J_per_m2": 1.25, "rough_electron_barrier_at_the_opposite_face_eV": 0.55, "k_mesh": [6, 2, 1], "largest_force_eV_per_angstrom": 0.112, "relaxation_settled": true, "thickest_mixed_layer_angstrom": 2.0, "contact_atoms": 61, "contact_atoms_over_3.6_angstrom_from_the_semiconductors": 33, "structure_from_the_learned_potential": {"lattice_angstrom": [[0.0, 5.523, 0.0], [-12.754, 0.0, 0.0], [5.34, 2.161, 35.82]], "species": ["Ta", "Ru", "Ru", "Ta", "Ta", "Ta", "Ru", "Ta", "Ru", "Ru", "Ru", "Ru", "Ru", "N", "Ru", "Ru", "Ta", "Ta", "Ta", "Ta", "Ta", "N", "N", "N", "N", "N", "N", "N", "N", "Ga", "Ga", "Ga", "Ga", "Ga", "Ga", "Ga", "Ga", "N", "N", "N", "N", "N", "N", "N", "N", "Ga", "Ga", "Ga", "Ga", "Ga", "Ga", "Ga", "Ga", "N", "N", "N", "N", "N", "N", "N", "N", "Ga", "Ga", "Ga", "Ga", "Ga", "Ga", "Ga", "Ga", "N", "N", "N", "N", "N", "N", "N", "N", "Ga", "Ga", "Ga", "Ga", "Ga", "Ga", "Ga", "Ga", "N", "N", "N", "N", "N", "N", "N", "N", "Ga", "Ga", "Ga", "Ga", "Ga", "Ga", "Ga", "Ga", "N", "N", "N", "N", "N", "N", "N", "N", "Ga", "Ga", "Ga", "Ga", "Ga", "Ga", "Ga", "Ga", "N", "N", "N", "N", "N", "N", "N", "N", "Ga", "Ga", "Ga", "Ga", "Ga", "Ga", "Ga", "Ga", "Ga", "Ga", "N", "N", "N", "Ga", "N", "N", "N", "Ga", "N", "Ga", "N", "Ga", "Ga", "Ga", "Ta", "Ga", "N", "N", "N", "N", "N", "N", "Ta", "Ta", "Ta", "Ta", "Ta", "N", "Ru", "Ru", "Ru", "Ru", "Ru", "Ta", "Ta", "Ru", "Ru", "Ru", "Ta", "Ru", "Ru", "Ta", "Ta", "Ru", "Ru", "Ru", "Ru", "Ru", "Ta", "Ta", "Ta", "Ta", "Ta", "Ru", "Ru", "Ru", "Ru", "Ru", "Ta", "Ta", "Ta", "Ta", "Ta"], "cartesian_positions_angstrom": [[-8.946, 2.79, -15.05], [-1.369, 1.259, -15.104], [-3.68, 4.669, -15.09], [-6.269, 4.579, -15.1], [-1.186, 4.093, -15.047], [-3.982, 1.89, -14.991], [-11.388, 3.727, -15.064], [-11.595, 0.898, -14.98], [-8.98, 0.024, -15.046], [-6.602, 1.833, -15.014], [-10.22, 1.9, -13.101], [-7.767, 3.761, -13.036], [-2.3, 3.116, -13.012], [-3.881, 1.683, -12.963], [-5.438, 0.169, -12.992], [-12.713, 5.264, -12.914], [-2.654, 0.109, -12.697], [-10.068, 4.809, -12.643], [-5.152, 3.162, -12.595], [-12.627, 2.684, -12.565], [-7.682, 1.13, -12.476], [-7.949, 2.652, -10.819], [-11.243, 2.684, -10.826], [-1.493, 2.754, -10.799], [-6.402, 0.128, -10.786], [-3.092, 0.076, -10.663], [-9.625, 5.39, -10.69], [-12.743, 5.468, -10.665], [-4.793, 2.888, -10.61], [-7.952, 4.533, -10.147], [-9.63, 1.773, -10.131], [-3.134, 1.928, -10.079], [-4.757, 4.76, -10.07], [-1.547, 4.562, -10.036], [-11.244, 4.503, -9.98], [-6.341, 1.895, -9.957], [-0.023, 1.706, -9.941], [-7.952, 4.586, -8.184], [-9.573, 1.826, -8.177], [-4.781, 4.658, -8.131], [-3.174, 1.881, -8.132], [-1.594, 4.594, -8.094], [-11.161, 4.562, -8.074], [-6.372, 1.86, -8.063], [-0.002, 1.82, -8.051], [-9.547, 5.506, -7.49], [-3.18, 0.034, -7.465], [-4.764, 2.806, -7.462], [-7.99, 2.764, -7.467], [-6.383, 0.002, -7.454], [-1.599, 2.771, -7.42], [-11.143, 2.728, -7.427], [-0.004, 5.491, -7.41], [-9.558, -0.004, -5.544], [-11.151, 2.749, -5.504], [-6.382, 0.0, -5.52], [-7.98, 2.763, -5.53], [-3.187, 0.01, -5.523], [-4.779, 2.774, -5.523], [0.004, -0.008, -5.49], [-1.592, 2.762, -5.496], [-11.148, 4.597, -4.86], [0.002, 1.838, -4.852], [-7.971, 4.601, -4.862], [-9.558, 1.83, -4.858], [-4.781, 4.611, -4.863], [-6.376, 1.848, -4.871], [-1.6, 4.605, -4.853], [-3.192, 1.846, -4.857], [-11.16, 4.602, -2.917], [0.0, 1.841, -2.917], [-7.971, 4.602, -2.917], [-9.565, 1.841, -2.917], [-4.783, 4.602, -2.917], [-6.377, 1.841, -2.917], [-1.594, 4.602, -2.917], [-3.188, 1.841, -2.917], [-9.565, 0.0, -2.277], [-11.16, 2.761, -2.277], [-6.377, 0.0, -2.277], [-7.971, 2.761, -2.277], [-3.188, 0.0, -2.277], [-4.783, 2.761, -2.277], [0.0, 0.0, -2.277], [-1.594, 2.761, -2.277], [-9.565, 0.0, -0.32], [-11.16, 2.761, -0.32], [-6.377, 0.0, -0.32], [-7.971, 2.761, -0.32], [-3.188, 0.0, -0.32], [-4.783, 2.761, -0.32], [0.0, 0.0, -0.32], [-1.594, 2.761, -0.32], [-11.16, 4.602, 0.32], [0.0, 1.841, 0.32], [-7.971, 4.602, 0.32], [-9.565, 1.841, 0.32], [-4.783, 4.602, 0.32], [-6.377, 1.841, 0.32], [-1.594, 4.602, 0.32], [-3.188, 1.841, 0.32], [-11.16, 4.602, 2.277], [0.0, 1.841, 2.277], [-7.971, 4.602, 2.277], [-9.565, 1.841, 2.277], [-4.783, 4.602, 2.277], [-6.377, 1.841, 2.277], [-1.594, 4.602, 2.277], [-3.188, 1.841, 2.277], [-9.565, 0.0, 2.917], [-11.16, 2.761, 2.917], [-6.377, 0.0, 2.917], [-7.971, 2.761, 2.917], [-3.188, 0.0, 2.917], [-4.783, 2.761, 2.917], [0.0, 0.0, 2.917], [-1.594, 2.761, 2.917], [-9.601, 0.026, 4.908], [-11.145, 2.771, 4.918], [-6.392, 0.024, 4.926], [-8.0, 2.773, 4.897], [-3.175, 0.009, 4.886], [-4.772, 2.788, 4.908], [0.023, -0.031, 4.853], [-1.58, 2.644, 4.811], [-11.173, 4.602, 5.598], [0.066, 1.769, 5.498], [-8.035, 4.612, 5.516], [-9.58, 1.85, 5.617], [-4.761, 4.644, 5.505], [-6.396, 1.905, 5.499], [-1.565, 4.567, 5.411], [-3.196, 1.839, 5.495], [-1.397, 3.228, 7.309], [-6.45, 0.103, 7.889], [-0.021, 1.863, 7.508], [-4.727, 4.772, 7.485], [-6.381, 2.002, 7.486], [-11.206, 2.845, 8.38], [-11.263, 4.684, 7.577], [-3.148, 2.036, 7.62], [-9.599, 1.888, 7.643], [-4.851, 2.955, 8.129], [-8.093, 4.636, 7.477], [-3.24, 0.221, 8.353], [-1.761, 4.57, 8.697], [-8.005, 2.831, 8.253], [0.0, 5.652, 8.436], [-9.638, 5.563, 8.316], [-2.42, 2.928, 9.757], [-6.695, 5.301, 10.12], [-4.469, 3.283, 10.24], [-7.684, 2.758, 10.207], [-2.923, 0.901, 10.377], [-12.438, 0.039, 10.336], [-0.638, 2.752, 10.537], [-9.568, 5.528, 10.358], [-11.706, 3.722, 11.078], [-3.716, 4.917, 11.533], [-6.114, 2.986, 11.537], [-8.555, 1.333, 11.512], [-1.003, 0.972, 11.605], [-10.093, 2.707, 11.773], [-8.513, 4.138, 11.73], [-11.12, 0.773, 11.77], [-3.712, 2.05, 11.998], [-6.101, 0.292, 12.26], [-1.453, 3.85, 12.112], [-10.133, 2.755, 13.819], [-12.414, 4.996, 13.769], [-7.416, 2.037, 14.118], [0.058, 2.177, 13.955], [-4.87, 3.859, 14.143], [-7.46, 4.662, 14.034], [-2.404, 0.239, 14.083], [-9.794, 5.485, 14.068], [-4.885, 1.138, 14.177], [-2.372, 2.953, 14.14], [-8.67, 3.672, 16.303], [-6.151, 5.666, 16.319], [-1.194, 3.951, 16.252], [-11.104, 1.417, 16.294], [-3.613, 2.054, 16.37], [-8.706, 0.924, 16.237], [-6.165, 2.926, 16.328], [-0.848, 1.12, 16.238], [-11.318, 4.156, 16.203], [-3.59, 4.851, 16.325], [-7.42, 1.9, 18.495], [-4.874, 3.932, 18.551], [-12.684, 2.478, 18.508], [-9.806, 5.392, 18.505], [-2.35, 0.325, 18.508], [-7.418, 4.629, 18.56], [-4.894, 1.185, 18.562], [-12.415, 5.224, 18.495], [-10.126, 2.641, 18.504], [-2.307, 3.1, 18.545]]}, "structure_relaxed_in_r2scan": {"lattice_angstrom": [[0.0, 5.523, 0.0], [-12.754, 0.0, 0.0], [4.844, 1.911, 35.936]], "species": ["Ta", "Ru", "Ru", "Ta", "Ta", "Ta", "Ru", "Ta", "Ru", "Ru", "Ru", "Ru", "Ru", "N", "Ru", "Ru", "Ta", "Ta", "Ta", "Ta", "Ta", "N", "N", "N", "N", "N", "N", "N", "N", "Ga", "Ga", "Ga", "Ga", "Ga", "Ga", "Ga", "Ga", "N", "N", "N", "N", "N", "N", "N", "N", "Ga", "Ga", "Ga", "Ga", "Ga", "Ga", "Ga", "Ga", "N", "N", "N", "N", "N", "N", "N", "N", "Ga", "Ga", "Ga", "Ga", "Ga", "Ga", "Ga", "Ga", "N", "N", "N", "N", "N", "N", "N", "N", "Ga", "Ga", "Ga", "Ga", "Ga", "Ga", "Ga", "Ga", "N", "N", "N", "N", "N", "N", "N", "N", "Ga", "Ga", "Ga", "Ga", "Ga", "Ga", "Ga", "Ga", "N", "N", "N", "N", "N", "N", "N", "N", "Ga", "Ga", "Ga", "Ga", "Ga", "Ga", "Ga", "Ga", "N", "N", "N", "N", "N", "N", "N", "N", "Ga", "Ga", "Ga", "Ga", "Ga", "Ga", "Ga", "Ga", "Ga", "Ga", "N", "N", "N", "Ga", "N", "N", "N", "Ga", "N", "Ga", "N", "Ga", "Ga", "Ga", "Ta", "Ga", "N", "N", "N", "N", "N", "N", "Ta", "Ta", "Ta", "Ta", "Ta", "N", "Ru", "Ru", "Ru", "Ru", "Ru", "Ta", "Ta", "Ru", "Ru", "Ru", "Ta", "Ru", "Ru", "Ta", "Ta", "Ru", "Ru", "Ru", "Ru", "Ru", "Ta", "Ta", "Ta", "Ta", "Ta", "Ru", "Ru", "Ru", "Ru", "Ru", "Ta", "Ta", "Ta", "Ta", "Ta"], "cartesian_positions_angstrom": [[-8.636, 3.018, -15.187], [-0.835, 1.835, -15.123], [-3.676, 4.364, -15.109], [-6.147, 4.941, -15.17], [-1.101, 4.597, -15.082], [-3.497, 1.59, -15.044], [-11.218, 3.875, -15.176], [-11.244, 1.041, -15.038], [-8.696, 0.24, -15.236], [-6.195, 2.136, -15.124], [-9.824, 2.184, -13.261], [-7.466, 4.048, -13.202], [-1.975, 3.106, -12.979], [-3.53, 1.685, -12.988], [-5.234, 0.232, -13.018], [-12.468, 5.332, -12.929], [-2.601, -0.032, -12.573], [-9.861, 4.996, -12.73], [-4.906, 3.152, -12.745], [-12.171, 2.858, -12.638], [-7.478, 1.429, -12.494], [-7.925, 2.615, -10.716], [-11.299, 2.693, -10.686], [-1.562, 2.782, -10.728], [-6.365, 0.15, -10.823], [-3.079, 0.046, -10.597], [-9.624, 5.404, -10.723], [-12.788, 5.506, -10.678], [-4.771, 2.858, -10.67], [-7.924, 4.538, -10.209], [-9.636, 1.796, -10.148], [-3.15, 1.931, -10.061], [-4.767, 4.72, -10.11], [-1.528, 4.549, -9.962], [-11.251, 4.546, -10.036], [-6.294, 1.898, -9.937], [-0.086, 1.753, -9.973], [-7.955, 4.592, -8.199], [-9.582, 1.825, -8.161], [-4.788, 4.636, -8.131], [-3.191, 1.867, -8.097], [-1.592, 4.594, -8.03], [-11.168, 4.58, -8.084], [-6.361, 1.854, -8.036], [-0.025, 1.82, -8.04], [-9.552, 5.506, -7.514], [-3.196, 0.022, -7.464], [-4.767, 2.8, -7.447], [-7.997, 2.764, -7.498], [-6.388, -0.01, -7.47], [-1.604, 2.756, -7.41], [-11.161, 2.736, -7.462], [0.007, 5.504, -7.412], [-9.558, -0.006, -5.542], [-11.156, 2.752, -5.509], [-6.385, -0.003, -5.517], [-7.982, 2.764, -5.534], [-3.194, 0.006, -5.508], [-4.782, 2.773, -5.501], [0.005, -0.007, -5.477], [-1.597, 2.758, -5.476], [-11.147, 4.595, -4.871], [0.005, 1.839, -4.859], [-7.976, 4.599, -4.874], [-9.563, 1.831, -4.876], [-4.787, 4.611, -4.865], [-6.385, 1.846, -4.882], [-1.6, 4.605, -4.861], [-3.195, 1.843, -4.859], [-11.16, 4.602, -2.917], [0.0, 1.841, -2.917], [-7.971, 4.602, -2.917], [-9.565, 1.841, -2.917], [-4.783, 4.602, -2.917], [-6.377, 1.841, -2.917], [-1.594, 4.602, -2.917], [-3.188, 1.841, -2.917], [-9.565, 0.0, -2.277], [-11.16, 2.761, -2.277], [-6.377, 0.0, -2.277], [-7.971, 2.761, -2.277], [-3.188, 0.0, -2.277], [-4.783, 2.761, -2.277], [0.0, 0.0, -2.277], [-1.594, 2.761, -2.277], [-9.565, 0.0, -0.32], [-11.16, 2.761, -0.32], [-6.377, 0.0, -0.32], [-7.971, 2.761, -0.32], [-3.188, 0.0, -0.32], [-4.783, 2.761, -0.32], [0.0, 0.0, -0.32], [-1.594, 2.761, -0.32], [-11.16, 4.602, 0.32], [0.0, 1.841, 0.32], [-7.971, 4.602, 0.32], [-9.565, 1.841, 0.32], [-4.783, 4.602, 0.32], [-6.377, 1.841, 0.32], [-1.594, 4.602, 0.32], [-3.188, 1.841, 0.32], [-11.16, 4.602, 2.277], [0.0, 1.841, 2.277], [-7.971, 4.602, 2.277], [-9.565, 1.841, 2.277], [-4.783, 4.602, 2.277], [-6.377, 1.841, 2.277], [-1.594, 4.602, 2.277], [-3.188, 1.841, 2.277], [-9.565, 0.0, 2.917], [-11.16, 2.761, 2.917], [-6.377, 0.0, 2.917], [-7.971, 2.761, 2.917], [-3.188, 0.0, 2.917], [-4.783, 2.761, 2.917], [0.0, 0.0, 2.917], [-1.594, 2.761, 2.917], [-9.6, 0.031, 4.886], [-11.16, 2.776, 4.903], [-6.379, 0.025, 4.901], [-7.998, 2.762, 4.867], [-3.17, 0.012, 4.879], [-4.772, 2.786, 4.9], [0.024, -0.017, 4.842], [-1.585, 2.652, 4.795], [-11.181, 4.609, 5.603], [0.044, 1.783, 5.53], [-8.026, 4.606, 5.481], [-9.594, 1.864, 5.609], [-4.75, 4.643, 5.511], [-6.397, 1.901, 5.503], [-1.552, 4.564, 5.445], [-3.183, 1.846, 5.513], [-1.404, 3.27, 7.37], [-6.414, 0.075, 7.9], [-0.056, 1.878, 7.524], [-4.72, 4.76, 7.486], [-6.391, 1.986, 7.484], [-11.241, 2.888, 8.466], [-11.252, 4.701, 7.566], [-3.164, 2.028, 7.634], [-9.616, 1.911, 7.601], [-4.865, 2.946, 8.131], [-8.055, 4.621, 7.401], [-3.234, 0.21, 8.382], [-1.794, 4.543, 8.766], [-8.034, 2.831, 8.222], [0.037, 5.675, 8.493], [-9.609, 5.572, 8.194], [-2.508, 2.902, 9.802], [-7.078, 5.368, 10.054], [-4.542, 3.309, 10.26], [-7.812, 2.754, 10.232], [-3.033, 0.876, 10.425], [-12.355, 0.062, 10.384], [-0.768, 2.731, 10.637], [-9.094, 5.567, 10.1], [-11.888, 3.745, 11.187], [-3.867, 4.919, 11.584], [-6.257, 3.045, 11.539], [-8.754, 1.358, 11.503], [-1.065, 0.897, 11.642], [-10.306, 2.7, 11.838], [-8.716, 4.109, 11.804], [-11.402, 0.772, 12.184], [-3.892, 2.057, 12.006], [-6.292, 0.231, 12.208], [-1.624, 3.834, 12.158], [-10.266, 2.738, 13.905], [-12.634, 4.909, 13.998], [-7.607, 2.114, 14.075], [-0.167, 2.176, 14.1], [-5.09, 3.898, 14.154], [-7.68, 4.781, 14.076], [-2.617, 0.25, 14.104], [-10.04, 5.446, 14.254], [-5.105, 1.178, 14.14], [-2.606, 2.978, 14.151], [-8.77, 3.804, 16.344], [-6.352, 5.761, 16.342], [-1.362, 4.011, 16.318], [-11.506, 0.872, 16.407], [-3.838, 2.106, 16.394], [-9.01, 1.109, 16.313], [-6.41, 2.994, 16.324], [-1.186, 1.241, 16.309], [-11.447, 3.594, 16.341], [-3.813, 4.88, 16.317], [-7.594, 1.973, 18.574], [-5.117, 3.946, 18.531], [-12.902, 2.288, 18.585], [-10.114, 5.2, 18.587], [-2.577, 0.313, 18.515], [-7.683, 4.735, 18.611], [-5.129, 1.192, 18.583], [-12.632, 4.994, 18.568], [-10.24, 2.48, 18.56], [-2.519, 3.103, 18.553]]}}], "notes_on_the_results": {"notes": ["in cells 1 and 2 one or more of the contact's atoms have at least four N neighbours, as in their nitride, which the mixed layer's thickness can miss; the barrier is that of this reacted interface", "in cells 1 and 2 the two interfaces together hold much more N than the semiconductor's formula gives, as the search could add and remove atoms; a real contact with less N to draw on could have another barrier", "in 1 of its 2 cells the two crystals have mixed, so the interface isn't abrupt: the barrier there is that of the mixed layer found, and not of the contact's own crystal and face, and the interface energy includes the heat of that reaction, as far as this thin cell and short search let it go", "the search could add or remove atoms at the chemical potentials given, as if from a reservoir, and the interface energy includes what that gained; had the two crystals been their only source, with pure elements left over, the same cells would give 1.65 J/m², or less if those elements reacted in turn", "the learned potential has this contact's own cell up to 4% from r²SCAN's, so its choice of cells, and the strain energy that the interface energy rests on, are less sure"]}, "run_times": ["structure search with the learned potential PET-MAD, 2 runs (172 to 198 atoms): 599 to 989 s each on 16 vCPUs (AMD EPYC).", "r²SCAN relaxation in our DFT code, 2 runs (172 to 198 atoms): 772 to 1,298 s each on 16 vCPUs (AMD EPYC).", "r²SCAN single point in our DFT code (172 atoms): 830 s on 16 vCPUs (AMD EPYC).", "r²SCAN single point in our DFT code (198 atoms): 242 s on 16 vCPUs (AMD EPYC)."]}